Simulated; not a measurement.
{"formula": "Mn3Fe5O12", "space_group": "P1", "property": "electric field gradients and quadrupole couplings", "method": {"name": "r²SCAN+U (U = 1.7 eV on Mn and 2.5 eV on Fe)", "program": "dft", "known_error": "In our tests on 74 crystals, none a known magnet or with a U, 83 quadrupole couplings lay typically 10% from the measured ones, but small ones can be far off, and in four salts with nearly degenerate d orbitals Fe's Mössbauer splittings were mostly 1.6 to 3 times too large."}, "notes": ["The gradients are for atoms at rest. Vzz is the tensor's principal value of largest size. A coupling is the size of eQVzz/h, for the isotope's tabulated quadrupole moment Q (Stone, IAEA, INDC(NDS)-0833, 2021). A site's number counts its element's sites in the structure's order.", "The gradients are those of the magnetic state, whose order, uneven filling of the orbitals or slight distortion can give a site a gradient or an asymmetry that the structure's symmetry forbids. Where it makes a site's atoms differ, the largest is given. An NQR line leaves out the hyperfine field of that order, which would split it.", "The remaining notes are on the crystal's structure and ground state.", "In our tests on oxides, the gap in r²SCAN with a U missed measured ones by 0.5 eV on average, and was about as often too wide as too narrow.", "r²SCAN+U can choose the wrong magnetic order, or give one to a crystal that really has none."], "caution": "Some of these results are doubtful; see the notes after them.", "values": {"sites": {"Mn1": {"Vzz_1e21_V_per_m2": 3.95, "asymmetry": 0.64, "Vzz_axis": "at 32° to its shortest bond (to O)", "isotope": "55Mn", "quadrupole_coupling_size_MHz": 31.5, "highest_NQR_line_MHz": 8.85}, "Mn2": {"Vzz_1e21_V_per_m2": 3.87, "asymmetry": 0.96, "Vzz_axis": "at 48° to its shortest bond (to O)", "isotope": "55Mn", "quadrupole_coupling_size_MHz": 30.9, "highest_NQR_line_MHz": 8.21}, "Mn3": {"Vzz_1e21_V_per_m2": 3.98, "asymmetry": 0.53, "Vzz_axis": "at 24° to its shortest bond (to O)", "isotope": "55Mn", "quadrupole_coupling_size_MHz": 31.7, "highest_NQR_line_MHz": 9.07}, "Mn4": {"Vzz_1e21_V_per_m2": 2.92, "asymmetry": 0.4, "Vzz_axis": "at 30° to its shortest bond (to O)", "isotope": "55Mn", "quadrupole_coupling_size_MHz": 23.3, "highest_NQR_line_MHz": 6.79}, "Mn5": {"Vzz_1e21_V_per_m2": -2.26, "asymmetry": 0.55, "Vzz_axis": "at 33° to its shortest bond (to O)", "isotope": "55Mn", "quadrupole_coupling_size_MHz": 18.0, "highest_NQR_line_MHz": 5.13}, "Mn6": {"Vzz_1e21_V_per_m2": 2.83, "asymmetry": 0.58, "Vzz_axis": "at 54° to its shortest bond (to O)", "isotope": "55Mn", "quadrupole_coupling_size_MHz": 22.6, "highest_NQR_line_MHz": 6.41}, "Fe1": {"Vzz_1e21_V_per_m2": 6.58, "asymmetry": 0.87}, "Fe2": {"Vzz_1e21_V_per_m2": 4.23, "asymmetry": 0.81}, "Fe3": {"Vzz_1e21_V_per_m2": 5.53, "asymmetry": 0.89}, "Fe4": {"Vzz_1e21_V_per_m2": -2.38, "asymmetry": 0.84}, "Fe5": {"Vzz_1e21_V_per_m2": 6.99, "asymmetry": 0.66}, "Fe6": {"Vzz_1e21_V_per_m2": -7.08, "asymmetry": 0.96}, "Fe7": {"Vzz_1e21_V_per_m2": 3.13, "asymmetry": 0.55}, "Fe8": {"Vzz_1e21_V_per_m2": 5.02, "asymmetry": 0.75}, "Fe9": {"Vzz_1e21_V_per_m2": -3.21, "asymmetry": 0.45}, "Fe10": {"Vzz_1e21_V_per_m2": -2.7, "asymmetry": 0.72}, "O1": {"Vzz_1e21_V_per_m2": 3.95, "asymmetry": 0.81, "isotope": "17O", "quadrupole_coupling_size_MHz": 2.44, "highest_NQR_line_MHz": 0.667}, "O2": {"Vzz_1e21_V_per_m2": 2.2, "asymmetry": 0.99, "isotope": "17O", "quadrupole_coupling_size_MHz": 1.36, "highest_NQR_line_MHz": 0.361}, "O3": {"Vzz_1e21_V_per_m2": -1.61, "asymmetry": 0.23, "isotope": "17O", "quadrupole_coupling_size_MHz": 0.998, "highest_NQR_line_MHz": 0.296}, "O4": {"Vzz_1e21_V_per_m2": 4.9, "asymmetry": 0.18, "isotope": "17O", "quadrupole_coupling_size_MHz": 3.03, "highest_NQR_line_MHz": 0.904}, "O5": {"Vzz_1e21_V_per_m2": 3.21, "asymmetry": 0.71, "isotope": "17O", "quadrupole_coupling_size_MHz": 1.99, "highest_NQR_line_MHz": 0.552}, "O6": {"Vzz_1e21_V_per_m2": -3.64, "asymmetry": 0.84, "isotope": "17O", "quadrupole_coupling_size_MHz": 2.25, "highest_NQR_line_MHz": 0.611}, "O7": {"Vzz_1e21_V_per_m2": -3.4, "asymmetry": 0.17, "isotope": "17O", "quadrupole_coupling_size_MHz": 2.1, "highest_NQR_line_MHz": 0.627}, "O8": {"Vzz_1e21_V_per_m2": -2.59, "asymmetry": 0.6, "isotope": "17O", "quadrupole_coupling_size_MHz": 1.6, "highest_NQR_line_MHz": 0.453}, "O9": {"Vzz_1e21_V_per_m2": -2.85, "asymmetry": 0.45, "isotope": "17O", "quadrupole_coupling_size_MHz": 1.76, "highest_NQR_line_MHz": 0.51}, "O10": {"Vzz_1e21_V_per_m2": 3.8, "asymmetry": 0.92, "isotope": "17O", "quadrupole_coupling_size_MHz": 2.35, "highest_NQR_line_MHz": 0.631}, "O11": {"Vzz_1e21_V_per_m2": 2.34, "asymmetry": 0.9, "isotope": "17O", "quadrupole_coupling_size_MHz": 1.45, "highest_NQR_line_MHz": 0.389}, "O12": {"Vzz_1e21_V_per_m2": 2.19, "asymmetry": 0.93, "isotope": "17O", "quadrupole_coupling_size_MHz": 1.35, "highest_NQR_line_MHz": 0.362}, "O13": {"Vzz_1e21_V_per_m2": 3.91, "asymmetry": 0.71, "isotope": "17O", "quadrupole_coupling_size_MHz": 2.42, "highest_NQR_line_MHz": 0.671}, "O14": {"Vzz_1e21_V_per_m2": 2.65, "asymmetry": 0.4, "isotope": "17O", "quadrupole_coupling_size_MHz": 1.64, "highest_NQR_line_MHz": 0.477}, "O15": {"Vzz_1e21_V_per_m2": -2.11, "asymmetry": 0.3, "isotope": "17O", "quadrupole_coupling_size_MHz": 1.31, "highest_NQR_line_MHz": 0.386}, "O16": {"Vzz_1e21_V_per_m2": -3.24, "asymmetry": 0.07, "isotope": "17O", "quadrupole_coupling_size_MHz": 2.01, "highest_NQR_line_MHz": 0.601}, "O17": {"Vzz_1e21_V_per_m2": -1.79, "asymmetry": 0.41, "isotope": "17O", "quadrupole_coupling_size_MHz": 1.11, "highest_NQR_line_MHz": 0.323}, "O18": {"Vzz_1e21_V_per_m2": -3.66, "asymmetry": 0.73, "isotope": "17O", "quadrupole_coupling_size_MHz": 2.27, "highest_NQR_line_MHz": 0.627}, "O19": {"Vzz_1e21_V_per_m2": -0.96, "asymmetry": 0.65, "isotope": "17O", "quadrupole_coupling_size_MHz": 0.591, "highest_NQR_line_MHz": 0.166}, "O20": {"Vzz_1e21_V_per_m2": 2.46, "asymmetry": 0.7, "isotope": "17O", "quadrupole_coupling_size_MHz": 1.52, "highest_NQR_line_MHz": 0.423}, "O21": {"Vzz_1e21_V_per_m2": 5.82, "asymmetry": 0.23, "isotope": "17O", "quadrupole_coupling_size_MHz": 3.61, "highest_NQR_line_MHz": 1.07}, "O22": {"Vzz_1e21_V_per_m2": 3.74, "asymmetry": 0.16, "isotope": "17O", "quadrupole_coupling_size_MHz": 2.31, "highest_NQR_line_MHz": 0.691}, "O23": {"Vzz_1e21_V_per_m2": -3.42, "asymmetry": 0.32, "isotope": "17O", "quadrupole_coupling_size_MHz": 2.12, "highest_NQR_line_MHz": 0.622}, "O24": {"Vzz_1e21_V_per_m2": 2.81, "asymmetry": 0.89, "isotope": "17O", "quadrupole_coupling_size_MHz": 1.74, "highest_NQR_line_MHz": 0.469}}}, "structure": {"cell": {"a": 8.108, "b": 8.145, "c": 8.259, "alpha": 110.26, "beta": 109.21, "gamma": 108.94}, "sites": [["Mn", "1a", 0, 0, 0], ["Mn", "1a", 0.0002, 0.4971, 0.4931], ["Mn", "1a", 0.5025, 0.4981, 0.997], ["Mn", "1a", 0.5261, 0.7516, 0.7763], ["Mn", "1a", 0.7229, 0.471, 0.753], ["Mn", "1a", 0.9742, 0.2495, 0.7187], ["Fe", "1a", 0.0364, 0.7499, 0.2883], ["Fe", "1a", 0.2127, 0.9612, 0.7466], ["Fe", "1a", 0.2527, 0.2108, 0.4619], ["Fe", "1a", 0.249, 0.714, 0.9655], ["Fe", "1a", 0.2825, 0.5286, 0.2414], ["Fe", "1a", 0.4633, 0.2469, 0.2094], ["Fe", "1a", 0.4982, 0.0027, 0.4961], ["Fe", "1a", 0.7487, 0.7828, 0.5303], ["Fe", "1a", 0.749, 0.2843, 0.0309], ["Fe", "1a", 0.7902, 0.0401, 0.2478], ["O", "1a", 0.0068, 0.048, 0.7643], ["O", "1a", -0.0096, 0.9516, 0.2358], ["O", "1a", 0.0386, 0.4932, 0.2466], ["O", "1a", 0.0557, 0.2883, 0.4978], ["O", "1a", 0.2126, 0.9507, 0.9963], ["O", "1a", 0.2329, 0.4487, 0.953], ["O", "1a", 0.225, 0.2709, 0.2304], ["O", "1a", 0.271, 1.0034, 0.5482], ["O", "1a", 0.2724, 0.7757, 0.225], ["O", "1a", 0.2661, 0.7249, 0.7178], ["O", "1a", 0.4642, 0.2032, 0.9538], ["O", "1a", 0.4622, 0.4452, 0.7303], ["O", "1a", 0.4907, 0.7589, 0.5386], ["O", "1a", 0.4931, 0.2149, 0.4364], ["O", "1a", 0.5375, 0.7884, 0.0341], ["O", "1a", 0.546, 0.538, 0.2659], ["O", "1a", 0.7188, 0.2338, 0.7703], ["O", "1a", 0.7344, 0.2729, 0.2789], ["O", "1a", 0.7363, 0.0007, 0.4591], ["O", "1a", 0.7707, 0.7255, 0.7665], ["O", "1a", 0.7642, 0.5518, 0.0597], ["O", "1a", 0.7882, 0.0503, 0.9968], ["O", "1a", 0.9513, 0.7163, 0.4915], ["O", "1a", 0.9617, 0.5021, 0.7445]], "relaxed_in": "r²SCAN+U (U = 1.7 eV on Mn and 2.5 eV on Fe)", "starting_structure": "a calculated one from the Materials Project"}, "ground_state": {"method": "r²SCAN+U", "program": "dft", "energy_above_hull_meV_per_atom": 35, "magnetic_order": "antiferromagnetic"}, "notes_on_the_results": {"notes": ["By Löwdin's projections, Mn1's d orbitals hold 5.01 electrons, and dxy + dx²−y² − (dxz + dyz)/2 − dz² is +0.24, with z along the axis of Vzz; Mn2's d orbitals hold 5.02 electrons, and dxy + dx²−y² − (dxz + dyz)/2 − dz² is +0.17, with z along the axis of Vzz; Mn3's d orbitals hold 5.02 electrons, and dxy + dx²−y² − (dxz + dyz)/2 − dz² is +0.27, with z along the axis of Vzz. These counts move charge from anions to cations, so they compare only between sites with like neighbours, and to about 0.03 electron. A positive imbalance makes Vzz more positive, but uneven p orbitals, which aren't counted, often outweigh it.", "Where the asymmetry is near 1, Vzz's sign and axis say little.", "The remaining notes are on the crystal's structure and ground state.", "The electrons with a U may settle in several states, and this is the lowest that a search found in this cell."]}, "run_times": {"this_property": ["r²SCAN+U single point with electric field gradients (80 atoms, 48 k-points, spin-polarised): 11 min on 16 vCPUs (AMD EPYC).", "r²SCAN+U single point (80 atoms, 48 k-points, spin-polarised): 3.8 min on 32 vCPUs (AMD EPYC).", "Together these used 4.9 vCPU-hours."]}}